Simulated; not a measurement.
{"formula": "Ga2SiSe", "space_group": "I-42d", "property": "point defect", "of": {"defect": "Mg on Ga's site"}, "method": {"name": "HSE06 supercell at one k-point, with the atoms held where r²SCAN left them after a search in PBEsol, and corrected for its size", "program": "VASP 6.6.1, with our DFT code for the band gap and the permittivities, and pydefect 0.10.1 for the correction"}, "notes": ["Charges from +1 to −1 were calculated, in a supercell of 48 atoms whose images lie 10.7 Å apart. There, at one mean-value k-point, away from Γ, VASP relaxed nine defect structures with PBEsol, and then, with r²SCAN, the best at each charge that the defect held. A relaxation stops, often at its first step in the second functional, once it is predicted to gain under 4 meV more in the first or 8 meV in the second, and that gain is counted. One that runs out of steps may have up to 50 meV left. The size correction (after Kumagai and Oba) uses a static permittivity of 14.1 to 14.6 by axis.", "This Mg has no valence electron left to give once the defect's charge is −1, so at +1 the further holes are on the host's atoms. Only the nearest neighbours are listed, so longer bonds may be left out.", "The remaining notes are on the crystal's structure and ground state.", "The gap in r²SCAN is typically 20 to 30% too narrow, by our tests."], "caution": "Some of these results are doubtful; see the notes after them.", "structure": {"cell": {"a": 5.679, "c": 11.481}, "sites": [["Ga", "8d", 0.2233, 0.25, 0.125], ["Si", "4a", 0, 0, 0], ["Se", "4b", 0, 0, 0.5]], "relaxed_in": "r²SCAN", "starting_structure": "a calculated one from the Alexandria database"}, "values": {"host_band_gap_eV": 1.75, "stable_charges": [0, -1], "transition_levels": [{"charges": "0/-1", "above_valence_band_eV": 0.58, "below_conduction_band_eV": 1.18}]}, "ground_state": {"method": "r²SCAN", "program": "our DFT code", "energy_above_hull_meV_per_atom": 37, "magnetic_order": "none"}, "notes_on_the_results": {"notes": ["VASP then ran HSE06 on three of the defect's structures and on the perfect cell, with the atoms held. Those are the states that were stable in r²SCAN or might become so, and the hybrid hasn't tested any other charge. The valence-band top is the perfect cell's highest level, moved by r²SCAN's step from its k-point to the true top, and the gap of 1.8 eV is HSE06's by our DFT code.", "A carrier is widely spread in the hybrid. In so small a cell its exchange with itself and the size correction then make its level too deep, so that isn't settled.", "A charge of +1 isn't counted, since its last carriers are probably the band's own, which only so small a cell holds near the defect.", "As the Fermi level rises through the gap, the defect's charge seems to go from +1 to 0, then −1. (+1/0) isn't settled, and came out 0.03 eV above the valence-band top and 1.72 eV below the conduction-band bottom. (0/−1) lies 0.58 eV above the valence-band top and 1.18 eV below the conduction-band bottom.", "Counting from the valence-band top, the study from r²SCAN's energies, in the same gap, has (0/−1) at 0.36 eV.", "At a charge of −1, it has 2 Si at 2.54 Å and 2 Se at 2.57 Å, where Ga had 2 Si at 2.38 Å and 2 Se at 2.56 Å, and lies 0.3 Å off the site. At a charge of 0, with one unpaired electron and 49% of the atoms' spin on two Si, it has 2 Se at 2.56 Å and 2 Si at 2.58 to 2.66 Å, where Ga had 2 Si at 2.38 Å and 2 Se at 2.56 Å, and lies 0.3 Å off the site. At a charge of +1, it has 2 Se at 2.54 Å and 2 Si at 2.60 to 2.77 Å, where Ga had 2 Si at 2.38 Å and 2 Se at 2.56 Å, and lies 0.3 Å off the site.", "At a charge of +1 a carrier has a wide orbital, which in so small a cell gains up to 0.12 eV too much by exchange with itself, so it may be bound that much less."], "on_the_method": {"known_error": "Only two deep acceptors' levels were checked, which were 0.06 and 0.13 eV deeper than measured."}}, "run_times": {"this_property": ["Our DFT code, r²SCAN single point (8 atoms, 75 k-points): 6 s on 4 vCPUs (AMD EPYC).", "Our DFT code, HSE06 single point with band energies (8 atoms, 75 k-points, bands at 2 k-points): 37 s on 16 vCPUs (AMD EPYC).", "Our DFT code, r²SCAN single point with band energies (8 atoms, 5×5×5 k-mesh, bands at 4 k-points): 9 s on 4 vCPUs (AMD EPYC).", "Our DFT code, r²SCAN DFPT Γ-point phonons, permittivity and Born charges with their ground state (8 atoms, 147 k-points, further k-points of its own for the field's response): 42 s on 16 vCPUs (AMD EPYC).", "pydefect, finite-size charge corrections, 10 runs: 2 to 3 s each on 4 vCPUs (AMD EPYC), summing to 21 s.", "Its runs, timed or not, include those on the perfect crystal, and the semilocal search for the defect's structures."]}}